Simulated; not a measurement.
{"fragment": "COOH", "formula": "CHO2", "face": "Mo(321)", "about": "Part of a network of reactions for the thermal atomic layer deposition of Mo on itself. The slab was cut from the crystal at rev-vdW-DF2's lattice (a = 3.149 Å), and is 8.2 Å thick, with its lowest 45% of atoms held. It has narrow (110) terraces, between close-packed steps. In rev-vdW-DF2's tests of this slab with Cl, CO and an adatom, a finer k-mesh than the energies' moved an energy of adsorption by up to 0.02 eV (0.9%), a wider cell (where the site was the same) by 0.010 eV (0.5%), and more held layers by 0.007 eV (0.4%), where the percentages are of those energies' mean size.", "method": "Plane-wave PAW DFT. rev-vdW-DF2 made the structures and vibrations, from starts that learned potentials proposed, and r²SCAN+rVV10, optB88-vdW and RPBE are single points on those structures. optB88-vdW is close kin to rev-vdW-DF2, so their agreement shows little, and RPBE has no dispersion, so it binds large fragments too weakly. A star marks what is adsorbed. Each fragment is alone in its cell on a clean face, where a film that grows is crowded and rough. Energies are electronic, with no zero-point energy unless they say so. The slab is Mo66, with its lowest 30 atoms held, in a cell of 1.11 nm² by 25 Å, with a dipole correction. Its k-mesh is 2×2 shifted for structures and 3×3 for energies, which are extrapolated from a Gaussian smearing of 0.2 eV. Each energy had a search for lower electronic states. rev-vdW-DF2's also tested for a magnet, and the other methods have spin only where it found one. Free molecules and solids were relaxed in rev-vdW-DF2 too, in cells and meshes of their own, and each method has one cutoff for them and the slab. Atoms count as bonded within 1.22 times the sum of their covalent radii plus 0.1 Å, and hollows of different stacking aren't told apart. Wavenumbers are with the slab held still, so by the reduced mass the stretch of a bond to one of its atoms is too low, by up to about half where that atom is much the lighter.", "search": "The learned potential PET-MAD relaxed 112 starts, which were made by docking it at random sites. It then tried 64 changes to the lowest. Another learned potential relaxed 144 more starts. DFT relaxed 5 of the proposed structures.", "known_errors": ["Against 9 binding energies of H, O and small molecules on Ru, Rh and Ir, derived from measurements, the mean absolute error was 0.33 eV (29% of the mean size) in rev-vdW-DF2, 0.49 (43%) in r²SCAN+rVV10, 0.33 (29%) in optB88-vdW and 0.29 (25%) in RPBE. In rev-vdW-DF2, all of them were too strong. RPBE's error is mostly that of NH₃ and two alkanes, which it binds too weakly or not at all. In rev-vdW-DF2, 7 differences between them of over 0.2 eV (0.61 on average) were 25% off, and 100% had the right sign. So rev-vdW-DF2 missed our pass mark (0.2 eV and 25%, with differences under 50% off and 85% right in sign). Trends between faces are barely tested. No measured case had a halogen, a precursor or a large ligand, or was on Mo or a compound.", "A random 75 early fragments were searched again, about three times as hard and from another seed. In rev-vdW-DF2 that found a state over 0.1 eV lower (3% of a mean formation energy) in 6 of them, by at most 0.8 eV. The larger ones among them had had about 50 to 65 starts on PET-MAD, where later ones have 112."], "first_starts_that_became_something_else_on_PET-MAD": {"CO* + OH*": 14}, "formation_energy_eV": {"reaction": "2 H2O(g) + CH4(g) → COOH* + 3.5 H2(g)", "rev-vdW-DF2": 0.37, "r²SCAN+rVV10": 0.41, "optB88-vdW": 0.31, "RPBE": 1.22, "range": "0.91 eV, 158% of their mean size (0.10 eV without RPBE)", "signs": "agree"}, "in_rev-vdW-DF2": {"bonded": "O to 2 Mo; C to 2 Mo", "bonds_to_the_slab_Å": {"O1–Mo(s)": [2.19, 2.19], "C2–Mo(s)": [2.12, 2.54]}, "own_bonds_Å": {"O1–C2": 1.34, "C2–O3": 1.34, "O3–H4": 0.98}, "bader_charge_e": -0.84, "bader_charges_e": {"O1": -1.14, "C2": 0.81, "O3": -1.08, "H4": 0.56}, "work_function_eV": {"clean": 4.45, "with_it": 4.6}, "d_band_centre_of_the_bonded_atoms_when_clean_eV": -0.17, "largest_move_of_a_slab_atom_Å": 0.13, "wavenumbers_cm-1": "42 142 223 240 356 452 580 667 1011 1172 1280 3539", "poses_and_their_eV_above_it_on_the_structures_mesh": [["O to 2 Mo; C to 2 Mo", 0.0], ["O to 3 Mo; C to 3 Mo", 0.18], ["O to 2 Mo; C to 3 Mo; O to 1 Mo", 0.2], ["O to 1 Mo; C to 2 Mo", 0.27], ["O to 1 Mo; C to 2 Mo", 0.29]], "structure_Å": "O1 0.00 0.00 1.63; C2 -1.04 -0.79 1.32; O3 -1.62 -1.27 2.43; H4 -2.38 -1.82 2.14; Mo(s) -0.66 1.39 0.08; Mo(s) 1.37 -0.63 0.04; Mo(s) -1.63 -1.08 -0.70"}, "run_times": ["a search for a fragment's poses with the learned potential PET-MAD (70 atoms): 281 s on 16 vCPUs (AMD EPYC).", "relaxations with a learned potential, and not DFT (70 atoms): 19 s on one shared H100.", "rev-vdW-DF2 relaxation of a slab, 6 runs (66 to 70 atoms): 29 to 302 s each on 16 vCPUs (AMD EPYC, Intel Xeon).", "rev-vdW-DF2 single point on a slab, with a search for lower electronic states, 3 runs (66 to 70 atoms): 16 to 300 s each on 16 vCPUs (AMD EPYC).", "r²SCAN+rVV10 single point on a slab, with a search for lower electronic states, 2 runs (66 to 70 atoms): 117 to 1,044 s each on 16 vCPUs (AMD EPYC, Intel Xeon).", "optB88-vdW single point on a slab, with a search for lower electronic states, 2 runs (66 to 70 atoms): 36 to 49 s each on 16 vCPUs (AMD EPYC).", "RPBE single point on a slab, with a search for lower electronic states, 2 runs (66 to 70 atoms): 34 to 52 s each on 16 vCPUs (AMD EPYC).", "rev-vdW-DF2 force constants of an adsorbate by finite differences in the DFT code (70 atoms): 570 s on 16 vCPUs (Intel Xeon)."]}